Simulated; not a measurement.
{"formula": "BaCuAg", "space_group": "I-4m2", "property": "electric field gradients and quadrupole couplings", "method": {"name": "r²SCAN", "program": "dft", "known_error": "In our tests on 74 crystals, 83 quadrupole couplings of various elements lay typically 10% from the measured ones, and within 25% four times in five, though small ones can be far off."}, "notes": ["The gradients are for atoms at rest. Vzz is the tensor's principal value of largest size. A coupling is the size of eQVzz/h, for the isotope's tabulated quadrupole moment Q (Stone, IAEA, INDC(NDS)-0833, 2021). A site's number counts its element's sites in the structure's order."], "caution": "Some of these results are doubtful; see the notes after them.", "structure": {"cell": {"a": 4.52, "c": 16.046}, "sites": [["Ba", "2a", 0, 0, 0], ["Ba", "2c", 0, 0.5, 0.25], ["Cu", "4e", 0, 0, 0.4242], ["Ag", "4f", 0, 0.5, 0.6622]], "relaxed_in": "r²SCAN", "starting_structure": "a calculated one from the Alexandria database"}, "values": {"sites": {"Ba1": {"Vzz_1e21_V_per_m2": 3.85, "asymmetry": 0.0, "isotope": "137Ba", "quadrupole_coupling_size_MHz": 22.0, "highest_NQR_line_MHz": 11.0}, "Ba2": {"Vzz_1e21_V_per_m2": 3.04, "asymmetry": 0.0, "isotope": "137Ba", "quadrupole_coupling_size_MHz": 17.3, "highest_NQR_line_MHz": 8.67}, "Cu": {"Vzz_1e21_V_per_m2": 4.72, "asymmetry": 0.31, "Vzz_axis": "at right angles to c", "isotope": "63Cu", "quadrupole_coupling_size_MHz": 25.1, "highest_NQR_line_MHz": 12.8}, "Ag": {"Vzz_1e21_V_per_m2": 10.4, "asymmetry": 0.06}}}, "ground_state": {"method": "r²SCAN", "program": "dft", "energy_above_hull_meV_per_atom": 54, "magnetic_order": "none"}, "notes_on_the_results": {"notes": ["By Löwdin's projections, Cu's d orbitals hold 9.81 electrons, and dxy + dx²−y² − (dxz + dyz)/2 − dz² is −0.01, with z along the axis of Vzz. These counts move charge from anions to cations, so they compare only between sites with like neighbours, and to about 0.03 electron. A positive imbalance makes Vzz more positive, but uneven p orbitals, which aren't counted, often outweigh it.", "At Ba1, Ba2 and Ag, a coarser mesh of k-points may change the gradient by up to a quarter, or by 0.04 × 10²¹ V/m² where it is small."]}, "run_times": {"this_property": ["r²SCAN single point with electric field gradients (6 atoms, 2,700 k-points): 10 s on 16 vCPUs (AMD EPYC).", "r²SCAN single point with electric field gradients (6 atoms, 1,125 k-points): 44 s on 4 vCPUs (Intel Xeon).", "r²SCAN single point (6 atoms, 512 k-points): 43 s on 4 vCPUs (Intel Xeon).", "Together these used 8.5 vCPU-minutes."]}}